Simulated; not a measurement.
{"material": "amorphous SiO₂/largely crystalline HfO₂ with an oxide layer of 75% Lu and 25% Sc", "family": "dipole layers between amorphous silica and largely crystalline hafnia", "design": {"dopant": "Sc", "codopant": "Lu", "share": 75}, "added_cations_1e14_per_cm2": {"Lu": 5.44, "Sc": 1.81}, "method": "Learned potentials made this structure. NEP89 quenched the two films, and PET-MAD relaxed them, and then, with every mass set to 25 u, melted the middle of the stack at 5000 K, held it at 3200 K for 4.5 ps, cooled it to 1400 K in 9 ps and then to 100 K, and relaxed it. r²SCAN at 500 eV (PAW, Γ point, dipole correction) then relaxed it for up to 12 steps, towards 0.12 eV/Å. Atoms tagged 0 stayed where the potentials put them, and those tagged 2 moved as one body. The undoped stacks' and crystalline oxides' values were calculated beforehand in the DFT code, with the same PAW files. A threshold shift is the vacuum step of a blank, which is the same stack with a layer of HfO₂, less this stack's.", "check_against_measurements": "This method missed its check: for six elements, differences between mean shifts were 0.32 V off, where 0.25 was allowed and predicting no change gives 0.44. That supports a large change's direction, and not its size. The other quantities are unchecked. No measured shift was compared for Lu. Measured with Sc alone, in other stacks: −0.05 V for a whole film of its oxide, with fixed charge taken out (Adachi et al., ECS Transactions 11(4), 157, 2007).", "limits": "There is no silicon channel, gate metal or fixed charge, and the layer was put at the interface by hand. The potentials have no explicit long-range electrostatics. PET-MAD's energies favour large dipoles more than r²SCAN's do, so it probably exaggerates differences between layers. The slab's free faces can set its gap. The melt's height is fixed by an assumed volume for each oxide, which the added thickness mostly repeats.", "note": "This is one small glass. Its step scatters from glass to glass by 0.6 to 1.2 V, depending on the layer, so only the mean of many is a prediction. A state's shares are as the DFT code divides it among the atoms, and another division would give other shares.", "zero_of_the_shifts": "The blank only adds HfO₂ to HfO₂, which should shift nothing, yet its vacuum step lies 0.26 ± 0.05 V from that of the stack with no layer, for an unknown cause. So the zero of these shifts is unsure by about that much, and those from the blank were mostly more negative than the measured ones. This layer's mean shift is negative from the blank and positive from the stack with no layer, so the calculation doesn't show which way it moves a threshold.", "threshold_shift_of_all_cells_V": {"mean": -0.256, "standard_error": 0.078, "cells": 124, "mean_from_the_stack_with_no_layer": 0.012}, "r2SCAN": {"vacuum_step_hafnia_less_silica_eV": -1.72, "slab_gap_eV": 4.487, "highest_filled_state_shares": {"O": 0.93, "Si": 0.01, "Hf": 0.02, "Lu": 0.02, "Sc": 0.01}, "lowest_empty_state_shares": {"O": 0.4, "Si": 0.0, "Hf": 0.6, "Lu": 0.0, "Sc": 0.0}, "threshold_shift_V": -0.204, "largest_force_left_eV_per_angstrom": 0.068, "dopants": {"Lu": {"effective_coordination_number": 5.1, "oxygen_bond_angstrom": 2.197, "share_of_its_oxygens_on_Si": 0.58, "share_of_its_oxygens_on_Hf": 0.5}, "Sc": {"effective_coordination_number": 3.91, "oxygen_bond_angstrom": 1.985, "share_of_its_oxygens_on_Si": 0.88, "share_of_its_oxygens_on_Hf": 0.25}}, "Si_O_Si_bridges": 39, "oxygens_on_one_Si": 18, "O_O_bonds": 0}, "structure_from_the_learned_potentials": {"cell_angstrom": [10.5, 10.5, 29.0], "elements": "O O O O O Si O Si O O O O Si O Si O Si O Si O O O O Si O Si Si Si O Si O O O Si O Si Si O Si Si O O Si O O Si O Si O O O O O O O Si Si O O O O Si O O O O O O Si O O Si O O O O Hf O Hf Hf Hf Hf O O O O O O O Hf O O O O O O Hf O Hf Hf O O O O O O Hf O O O O Hf O Hf O O O Hf O Hf O O O O Hf O O O O O Hf Hf Hf O O Hf Hf O O Hf O Hf Hf Hf O Lu O O O Lu O O Lu O O O Lu Lu Lu Sc O O Sc O", "tags": "11101000101010011001111111101001000111111101001000110011101000000100001011211122222121222121112122121111212211212121222222112212221211111211211211111111111111111111", "positions_angstrom": [[3.493, 2.053, 9.919], [2.472, 7.794, 9.99], [5.24, 4.328, 12.384], [7.817, 4.798, 8.04], [10.06, 4.417, 12.568], [1.522, 1.25, 6.289], [5.402, 3.393, 7.783], [4.64, 0.647, 6.42], [6.57, 9.056, 12.079], [2.52, 8.545, 5.469], [4.39, 4.64, 9.809], [1.077, 5.396, 6.77], [4.242, 0.692, 9.442], [9.558, 6.74, 8.001], [8.636, 4.002, 6.884], [9.35, 1.24, 9.504], [2.428, 7.176, 11.468], [3.071, 0.876, 6.175], [10.462, 2.067, 8.643], [5.289, 0.237, 10.54], [2.527, 8.199, 12.721], [7.627, 6.773, 9.796], [1.211, 10.459, 14.192], [10.096, 5.653, 11.551], [9.909, 1.082, 12.213], [2.624, 7.967, 14.33], [6.159, 0.095, 11.907], [1.106, 8.886, 6.187], [9.209, 6.754, 12.405], [4.436, 5.568, 5.788], [0.708, 10.421, 5.726], [0.878, 2.713, 9.89], [4.964, 9.688, 5.787], [10.241, 6.297, 6.582], [1.336, 2.779, 5.684], [7.989, 8.312, 16.142], [4.026, 4.714, 11.373], [7.543, 1.021, 11.559], [0.793, 1.102, 13.164], [8.989, 0.51, 10.934], [3.714, 6.246, 11.704], [9.62, 5.16, 10.09], [2.011, 4.146, 6.316], [9.138, 9.448, 10.778], [1.316, 8.785, 7.813], [4.153, 4.334, 8.268], [1.94, 1.429, 12.053], [5.995, 3.208, 6.259], [0.04, 7.7, 5.804], [4.352, 5.691, 7.409], [1.084, 6.296, 11.568], [9.069, 7.038, 16.002], [7.597, 3.036, 6.153], [9.241, 5.176, 5.914], [2.974, 10.2, 9.356], [2.193, 2.476, 10.816], [5.41, 3.789, 13.916], [9.753, 3.099, 7.625], [5.387, 4.75, 15.286], [5.626, 4.54, 5.394], [3.855, 8.33, 7.708], [4.02, 8.399, 6.078], [4.667, 7.1, 5.342], [5.421, 1.825, 5.655], [1.115, 1.322, 7.834], [5.359, 0.672, 13.164], [2.792, 3.655, 7.669], [5.012, 0.698, 8.005], [2.661, 8.774, 8.73], [3.067, 4.83, 5.274], [2.682, 3.833, 11.566], [8.626, 5.834, 8.97], [6.538, 8.139, 15.501], [5.749, 8.287, 19.668], [2.23, 2.001, 23.724], [1.417, 4.884, 15.236], [4.051, 9.297, 19.554], [2.211, 8.279, 19.803], [7.48, 8.399, 23.298], [2.228, 5.812, 22.202], [0.48, 8.4, 23.3], [0.48, 3.148, 23.3], [7.48, 6.926, 21.91], [0.491, 0.209, 17.879], [0.479, 9.65, 21.715], [2.163, 0.341, 20.024], [0.48, 1.677, 21.91], [5.731, 7.254, 23.724], [0.48, 4.4, 21.717], [3.257, 4.404, 15.759], [9.228, 9.693, 23.671], [3.77, 7.917, 17.806], [0.475, 2.67, 18.173], [5.704, 5.158, 19.984], [9.229, 2.001, 23.723], [3.883, 0.171, 17.988], [3.98, 8.398, 23.301], [7.479, 1.676, 21.909], [5.701, 1.267, 18.125], [5.729, 5.812, 22.202], [2.507, 2.608, 16.488], [2.198, 3.123, 19.87], [7.052, 2.809, 18.391], [5.66, 0.308, 20.046], [2.229, 7.252, 23.726], [9.33, 0.264, 20.056], [5.728, 0.563, 22.199], [9.229, 7.252, 23.725], [3.394, 5.185, 17.676], [3.539, 9.159, 15.056], [3.977, 4.398, 21.718], [0.48, 9.452, 19.561], [7.479, 9.649, 21.714], [2.143, 6.847, 18.352], [3.978, 9.648, 21.716], [3.991, 3.019, 14.273], [2.227, 9.694, 23.674], [2.229, 0.563, 22.2], [0.48, 6.926, 21.911], [9.23, 0.564, 22.198], [5.729, 2.003, 23.724], [5.729, 4.444, 23.676], [7.791, 8.153, 17.781], [9.236, 5.594, 20.036], [7.479, 3.148, 23.3], [3.98, 1.676, 21.911], [7.927, 5.236, 17.807], [3.979, 6.925, 21.914], [7.477, 4.399, 21.717], [2.226, 4.443, 23.677], [7.556, 4.364, 19.579], [9.23, 5.813, 22.201], [7.457, 9.28, 19.595], [8.913, 2.182, 16.527], [9.102, 4.312, 15.09], [2.358, 1.673, 18.44], [3.875, 4.364, 19.574], [9.229, 4.442, 23.673], [2.239, 5.644, 20.031], [9.121, 1.557, 18.41], [5.73, 9.694, 23.673], [0.428, 4.145, 19.624], [9.3, 6.764, 18.218], [3.98, 3.148, 23.301], [9.171, 3.052, 19.814], [7.339, 3.654, 16.234], [8.848, 9.59, 15.698], [7.501, 0.228, 18.18], [5.656, 1.614, 16.188], [8.886, 2.907, 13.334], [9.293, 8.215, 19.739], [0.281, 2.291, 14.153], [0.29, 3.216, 16.055], [0.471, 5.464, 18.044], [1.112, 7.768, 14.9], [0.54, 8.056, 17.823], [10.201, 6.042, 14.441], [4.234, 0.892, 14.825], [0.365, 9.517, 15.953], [7.969, 7.974, 11.295], [6.874, 3.12, 14.036], [4.295, 2.652, 18.678], [4.726, 7.765, 16.047], [3.478, 6.65, 14.905]]}, "structure_after_r2SCAN": {"cell_angstrom": [10.5, 10.5, 29.0], "elements": "O O O O O Si O Si O O O O Si O Si O Si O Si O O O O Si O Si Si Si O Si O O O Si O Si Si O Si Si O O Si O O Si O Si O O O O O O O Si Si O O O O Si O O O O O O Si O O Si O O O O Hf O Hf Hf Hf Hf O O O O O O O Hf O O O O O O Hf O Hf Hf O O O O O O Hf O O O O Hf O Hf O O O Hf O Hf O O O O Hf O O O O O Hf Hf Hf O O Hf Hf O O Hf O Hf Hf Hf O Lu O O O Lu O O Lu O O O Lu Lu Lu Sc O O Sc O", "tags": "11101000101010011001111111101001000111111101001000110011101000000100001011211122222121222121112122121111212211212121222222112212221211111211211211111111111111111111", "positions_angstrom": [[3.516, 2.04, 9.918], [2.404, 7.728, 9.921], [5.218, 4.301, 12.304], [7.817, 4.798, 8.04], [9.979, 4.273, 12.431], [1.522, 1.25, 6.289], [5.402, 3.393, 7.783], [4.64, 0.647, 6.42], [6.583, 9.063, 12.09], [2.52, 8.545, 5.469], [4.394, 4.65, 9.792], [1.077, 5.396, 6.77], [4.271, 0.681, 9.444], [9.558, 6.74, 8.001], [8.636, 4.002, 6.884], [9.339, 1.224, 9.478], [2.372, 7.119, 11.392], [3.071, 0.876, 6.175], [10.462, 2.067, 8.643], [5.408, 0.251, 10.46], [2.414, 8.174, 12.613], [7.611, 6.725, 9.812], [1.348, 10.449, 14.153], [10.09, 5.538, 11.461], [9.99, 0.874, 12.11], [2.543, 7.846, 14.201], [6.171, 0.09, 11.882], [1.106, 8.886, 6.187], [9.212, 6.658, 12.304], [4.436, 5.568, 5.788], [0.708, 10.421, 5.726], [0.875, 2.687, 9.896], [4.964, 9.688, 5.787], [10.241, 6.297, 6.582], [1.336, 2.779, 5.684], [7.841, 8.18, 15.842], [3.997, 4.719, 11.334], [7.604, 1.005, 11.606], [0.814, 1.03, 13.089], [8.991, 0.422, 10.865], [3.693, 6.25, 11.664], [9.648, 5.09, 9.99], [2.011, 4.146, 6.316], [9.051, 9.367, 10.643], [1.316, 8.785, 7.813], [4.153, 4.334, 8.268], [1.991, 1.422, 12.041], [5.995, 3.208, 6.259], [0.04, 7.7, 5.804], [4.352, 5.691, 7.409], [1.078, 6.169, 11.528], [8.939, 6.926, 15.776], [7.597, 3.036, 6.153], [9.241, 5.176, 5.914], [3.018, 10.159, 9.423], [2.208, 2.467, 10.794], [5.316, 3.654, 13.789], [9.753, 3.099, 7.625], [5.27, 4.61, 15.163], [5.626, 4.54, 5.394], [3.855, 8.33, 7.708], [4.02, 8.399, 6.078], [4.667, 7.1, 5.342], [5.421, 1.825, 5.655], [1.115, 1.322, 7.834], [5.26, 0.659, 13.055], [2.792, 3.655, 7.669], [5.012, 0.698, 8.005], [2.661, 8.774, 8.73], [3.067, 4.83, 5.274], [2.65, 3.847, 11.517], [8.626, 5.834, 8.97], [6.42, 7.906, 15.173], [5.554, 8.14, 19.382], [2.011, 1.84, 23.454], [1.286, 4.765, 15.028], [3.847, 9.143, 19.278], [2.005, 8.132, 19.541], [7.26, 8.238, 23.026], [2.009, 5.652, 21.931], [0.26, 8.239, 23.029], [0.26, 2.988, 23.029], [7.26, 6.765, 21.638], [0.237, 0.063, 17.638], [0.259, 9.49, 21.444], [1.935, 0.195, 19.764], [0.261, 1.516, 21.639], [5.511, 7.093, 23.453], [0.261, 4.239, 21.446], [3.106, 4.262, 15.532], [9.008, 9.532, 23.4], [3.59, 7.761, 17.567], [0.29, 2.502, 17.98], [5.494, 5.025, 19.735], [9.009, 1.84, 23.452], [3.666, 0.034, 17.74], [3.761, 8.238, 23.03], [7.259, 1.515, 21.638], [5.491, 1.138, 17.864], [5.509, 5.651, 21.931], [2.333, 2.481, 16.276], [2.006, 3.001, 19.632], [6.834, 2.69, 18.133], [5.45, 0.147, 19.776], [2.01, 7.091, 23.455], [9.11, 0.115, 19.8], [5.509, 0.402, 21.928], [9.01, 7.091, 23.454], [3.215, 5.062, 17.436], [3.525, 8.957, 14.921], [3.758, 4.238, 21.448], [0.267, 9.3, 19.307], [7.259, 9.489, 21.443], [1.945, 6.718, 18.082], [3.758, 9.488, 21.445], [3.868, 2.921, 14.064], [2.007, 9.533, 23.403], [2.009, 0.403, 21.929], [0.26, 6.766, 21.64], [9.01, 0.403, 21.928], [5.51, 1.842, 23.453], [5.509, 4.283, 23.405], [7.605, 8.062, 17.48], [9.031, 5.457, 19.77], [7.26, 2.987, 23.029], [3.76, 1.516, 21.64], [7.701, 5.143, 17.56], [3.76, 6.764, 21.642], [7.258, 4.238, 21.446], [2.007, 4.282, 23.406], [7.343, 4.237, 19.318], [9.01, 5.652, 21.93], [7.246, 9.152, 19.316], [8.756, 2.052, 16.292], [8.971, 4.218, 14.912], [2.187, 1.548, 18.218], [3.669, 4.238, 19.316], [9.009, 4.281, 23.402], [2.013, 5.508, 19.759], [8.918, 1.412, 18.165], [5.51, 9.533, 23.402], [0.222, 4.008, 19.368], [9.094, 6.639, 17.96], [3.76, 2.987, 23.03], [8.953, 2.926, 19.549], [7.206, 3.556, 16.031], [8.691, 9.454, 15.356], [7.294, 0.109, 17.913], [5.4, 1.458, 15.95], [8.781, 2.74, 13.169], [9.07, 8.07, 19.481], [0.171, 2.167, 14.046], [0.135, 3.145, 15.911], [0.254, 5.303, 17.753], [1.03, 7.673, 14.772], [0.34, 7.928, 17.58], [10.106, 5.924, 14.274], [3.947, 0.74, 14.612], [0.202, 9.413, 15.754], [7.926, 7.92, 11.301], [6.773, 2.983, 13.895], [4.104, 2.517, 18.462], [4.659, 7.492, 15.86], [3.348, 6.474, 14.7]]}, "run_times": ["melt and quench of 2 cells with the learned potential PET-MAD, 64 runs (164 atoms): 2,024 to 5,140 s each on 4 vCPUs (AMD EPYC, Intel Xeon).", "r²SCAN relaxation, 128 runs (164 atoms): 130 to 1,020 s each on 16 vCPUs (AMD EPYC, Intel Xeon).", "HSE06 single point, 4 runs (164 atoms): 425 to 596 s each on 16 vCPUs (AMD EPYC)."]}